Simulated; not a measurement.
{"formula": "CuTi2S4", "space_group": "R-3m", "property": "magnetic ground state among collinear orders", "method": {"name": "r²SCAN", "program": "dft", "known_error": "On metals with no moment on V to Ni or in an f shell in our tests, it told rightly whether a magnet has a net moment or is an antiferromagnet in 4 of 7, gave moments to 7 of 18 that have no magnetic order, and made weak magnets' moments several times too large. Its competing phases and elements may have used one too. Put on one zero, their energies agreed within 0.13 meV per atom in nine of ten, but about one magnetic run in fifty ended in another state."}, "notes": ["The moments are spins alone, and a site's is that within a sphere whose radius is about 0.4 of its atom's shortest bond.", "A label such as Cu2 counts that element's sites, in the structure's order.", "The polarisation is averaged over about 0.1 eV.", "A real form can lie above another if it is made at high pressure or temperature. DFT can also misrank two forms, as r²SCAN puts rutile above anatase, and hcp Co above bcc.", "Without a U, r²SCAN can turn an insulating sulfide or selenide with moments into a metal, as r²SCAN did GaV₄S₈ in our tests, though most such metals had no gap in HSE06 either.", "r²SCAN can give a metal moments that are too large, or that the real one lacks, and can choose the wrong order."], "caution": "Some of these results are doubtful; see the notes after them.", "values": {"magnetic_order": "ferromagnetic", "kind_of_order_is_decided_in_this_method": false, "net_moment_μB_per_formula_unit": 0.96, "magnetisation_T": 0.09, "site_moments_μB": {"Cu2": -0.03, "Ti1": 0.73, "Ti2": 0.15, "Ti3": 0.4, "S4": -0.04}, "spin_polarisation_at_fermi_level_percent": 86, "list_of_orders": [{"order": "parallel spins", "energy_meV_per_magnetic_atom": 0}, {"order": "spins opposed in none of the Ti3–Ti3 pairs at 3.50 Å, none of the Ti1–Ti3 pairs at 4.52 Å and all of the Ti3–Ti3 pairs at 6.20 Å", "energy_meV_per_magnetic_atom": 0.6}, {"order": "spins opposed in none of the Ti3–Ti3 pairs at 3.50 Å, half of the Ti1–Ti3 pairs at 4.52 Å and all of the Ti3–Ti3 pairs at 6.20 Å", "energy_meV_per_magnetic_atom": 11.9}]}, "structure": {"cell": {"a": 7.022, "c": 34.694}, "sites": [["Cu", "6c", 0, 0, 0.1465], ["Cu", "6c", 0, 0, 0.3127], ["Ti", "3a", 0, 0, 0], ["Ti", "3b", 0, 0, 0.5], ["Ti", "18h", 0.1662, 0.8338, 0.2511], ["S", "6c", 0, 0, 0.2115], ["S", "6c", 0, 0, 0.3767], ["S", "18h", 0.1593, 0.8407, 0.5422], ["S", "18h", 0.1603, 0.8397, 0.9563]], "relaxed_in": "r²SCAN", "starting_structure": "a measured one from the Crystallography Open Database"}, "ground_state": {"method": "r²SCAN", "program": "dft", "energy_above_hull_meV_per_atom": 22}, "notes_on_the_results": {"notes": ["By their coarse meshes of k-points, the list's energies can be several meV off.", "The crystal lies 22 meV per atom above another structure of this formula, a measured one (COD 4311684) in space group Fd-3m.", "The magnetic order is undecided, since the lowest states are too close to rank with confidence. One of them has opposed spins and no net moment, and the values are for another.", "This is the lowest state found from 20 collinear starts. The list's distances and energies, per magnetic atom, are from rougher runs with fewer k-points, on the structure relaxed from parallel spins. With the full k-points, and relaxed only where that promised a gain, the best other state lies 1.2 meV per magnetic atom higher. The list leaves out further states, from +13.6 up. The atoms that count as magnetic here are 7/8 of the Ti.", "It isn't a half-metal: the minority spin has a gap of 0.18 eV, but the Fermi level lies 0.26 eV above it."]}}